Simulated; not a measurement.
{"series": "Crystals of M(iPr-guan)(NMe2)2 (iPr-guan is CC(C)N=C(N(C)C)[N-]C(C)C; NMe2 is C[N-]C)", "what_changes": "the metal M, or the crystal's form", "about": "These values are gathered from the members' own records, and the series may have further members that aren't given here. A pair of members is compared in the methods that have both. The methods disagree on it if two put it in opposite orders, each by more than any stated margin, and it's otherwise too close to tell if one is within that margin. Signs are counted likewise. A percentage is null where the mean size is within the margin. Agreement between methods doesn't show that they're right.", "quantities": [{"quantity": "the static energy of sublimation, in kJ/mol", "methods_and_checks": ["Plane-wave PAW DFT in VASP 6.6.1, at 520 eV, without spin–orbit coupling. rev-vdW-DF2 relaxed the crystal, with its cell and in its starting symmetry unless a mode at Γ proved clearly unstable, and the free molecule. r²SCAN-D4, r²SCAN+rVV10 and, in all but the dearest crystals, PBE0-D4 are single points on those structures. The compound is taken to stay this crystal and to evaporate whole: melting, other crystal forms, the loss of a ligand and decomposition weren't calculated, so a value doesn't show that it can be sublimed. In a check against measurements, rev-vdW-DF2 met our marks for enthalpies and temperatures, but missed our mark for changes between like compounds. They're mostly halides, carbonyls, cyclopentadienyls and β-diketonates, with no amide or alkoxide. Some vibrations, single points and gases' shapes were redone after its first scores. On 69 measured crystals the enthalpy's mean error was 13% in rev-vdW-DF2, 13% in r²SCAN-D4, 19% in r²SCAN+rVV10 and 11% in PBE0-D4, with biases of +8%, +3%, +17% and +3%. Part of that is the measurements', as two of one compound differ by 13% on average, in the 39 that have several. In rev-vdW-DF2 the change between 92 like pairs was off by 14 kJ/mol (81% of its mean size), with the right sign in 40 of the 53 changes of 10 kJ/mol or more. On 29, the kelvins at which a measured pressure is reached were off by 8%, 12%, 8% and 12%, in that order of methods, and the pressures by a mean 1.0, 1.6, 1.0 and 1.7 powers of ten. For the 16 metal-organics, hypothetical packings included, log10 of the calculated pressure over the measured one averaged +1.2, +1.9, +0.1 and +2.4, and 9 M(acac)3's entropies of sublimation were 12 to 20% too high, which r²SCAN+rVV10's high enthalpies offset. Hypothetical packings were off by 24% in 25 enthalpies and 15% in 6 temperatures, in rev-vdW-DF2. The worst temperature, ZrBr4's, was off by -44%."], "members": [{"member": "Al(iPr-guan)(NMe2)2 in P2_1/c, COD 4300826", "rev-vdW-DF2": 113.1, "r²SCAN-D4": 101.6, "r²SCAN+rVV10": 116.7, "PBE0-D4": 93.8}, {"member": "Ga(iPr-guan)(NMe2)2 in P2_1/c, COD 4300828", "rev-vdW-DF2": 116.2, "r²SCAN-D4": 108.2, "r²SCAN+rVV10": 122.8, "PBE0-D4": 99.4}, {"member": "In(iPr-guan)(NMe2)2 in P2_1/c, hypothetical, packed as its analogue in COD 4300828", "note": "In is larger than Ga, and has few and small ligands here, so the real compound may well form bridges, and be far less volatile.", "rev-vdW-DF2": 116.9, "r²SCAN-D4": 107.6, "r²SCAN+rVV10": 123.6, "PBE0-D4": 98.9}], "agreement": {"margin": 2.0, "all methods": {"on_each_member's_sign": {"agree": 3, "disagree": 0}, "on_each_pair's_order": {"agree": 2, "disagree": 0, "too_close_to_tell": 1}}, "r²SCAN-D4 against rev-vdW-DF2": {"on_each_member's_sign": {"agree": 3, "disagree": 0}, "on_each_pair's_order": {"agree": 2, "disagree": 0, "too_close_to_tell": 1}, "mean_difference": -9.6, "mean_absolute_difference_as_percent_of_the_mean_size": 8.3, "mean_absolute_difference_in_changes_between_members_as_percent_of_their_mean_size": 92.1}, "r²SCAN+rVV10 against rev-vdW-DF2": {"on_each_member's_sign": {"agree": 3, "disagree": 0}, "on_each_pair's_order": {"agree": 2, "disagree": 0, "too_close_to_tell": 1}, "mean_difference": 5.63, "mean_absolute_difference_as_percent_of_the_mean_size": 4.9, "mean_absolute_difference_in_changes_between_members_as_percent_of_their_mean_size": 81.6}, "PBE0-D4 against rev-vdW-DF2": {"on_each_member's_sign": {"agree": 3, "disagree": 0}, "on_each_pair's_order": {"agree": 2, "disagree": 0, "too_close_to_tell": 1}, "mean_difference": -18.0, "mean_absolute_difference_as_percent_of_the_mean_size": 15.6, "mean_absolute_difference_in_changes_between_members_as_percent_of_their_mean_size": 65.8}}}]}